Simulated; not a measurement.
{"series": "CCHCHC(CH)CHC*, on the clean faces of conductors", "what_changes": "the face", "about": "These values are gathered from the members' own records, and the series may have further members that aren't given here. A pair of members is compared in the methods that have both. The methods disagree on it if two put it in opposite orders, each by more than any stated margin, and it's otherwise too close to tell if one is within that margin. Signs are counted likewise. A percentage is null where the mean size is within the margin. Agreement between methods doesn't show that they're right.", "quantities": [{"quantity": "the energy of 7 CH4(g) → CCHCHC(CH)CHC* + 12 H2(g), in eV", "methods_and_checks": ["Plane-wave PAW DFT. rev-vdW-DF2 made the structures and vibrations, from starts that learned potentials proposed, and r²SCAN+rVV10, optB88-vdW and RPBE are single points on those structures. optB88-vdW is close kin to rev-vdW-DF2, so their agreement shows little, and RPBE has no dispersion, so it binds large fragments too weakly. A star marks what is adsorbed. Each fragment is alone in its cell on a clean face, where a film that grows is crowded and rough. Energies are electronic, with no zero-point energy unless they say so. Against 9 binding energies of H, O and small molecules on Ru, Rh and Ir, derived from measurements, the mean absolute error was 0.33 eV (29% of the mean size) in rev-vdW-DF2, 0.49 (43%) in r²SCAN+rVV10, 0.33 (29%) in optB88-vdW and 0.29 (25%) in RPBE. In rev-vdW-DF2, all of them were too strong. RPBE's error is mostly that of NH₃ and two alkanes, which it binds too weakly or not at all. In rev-vdW-DF2, 7 differences between them of over 0.2 eV (0.61 on average) were 25% off, and 100% had the right sign. So rev-vdW-DF2 missed our pass mark (0.2 eV and 25%, with differences under 50% off and 85% right in sign). Trends between faces are barely tested. No measured case had a halogen, a precursor or a large ligand, or was on Mo or a compound."], "members": [{"member": "Rh(111)", "rev-vdW-DF2": 6.98, "r²SCAN+rVV10": 7.66, "optB88-vdW": 7.26, "RPBE": 9.65}, {"member": "Ru(0001)", "rev-vdW-DF2": 6.12, "r²SCAN+rVV10": 6.86, "optB88-vdW": 6.45, "RPBE": 8.8}], "agreement": {"margin": 0.05, "all methods but RPBE": {"on_each_member's_sign": {"agree": 2, "disagree": 0}, "on_each_pair's_order": {"agree": 1, "disagree": 0}}, "all methods": {"on_each_member's_sign": {"agree": 2, "disagree": 0}, "on_each_pair's_order": {"agree": 1, "disagree": 0}}, "r²SCAN+rVV10 against rev-vdW-DF2": {"on_each_member's_sign": {"agree": 2, "disagree": 0}, "on_each_pair's_order": {"agree": 1, "disagree": 0}, "mean_difference": 0.71, "mean_absolute_difference_as_percent_of_the_mean_size": 10.8, "mean_absolute_difference_in_changes_between_members_as_percent_of_their_mean_size": 7.0}, "optB88-vdW against rev-vdW-DF2": {"on_each_member's_sign": {"agree": 2, "disagree": 0}, "on_each_pair's_order": {"agree": 1, "disagree": 0}, "mean_difference": 0.305, "mean_absolute_difference_as_percent_of_the_mean_size": 4.7, "mean_absolute_difference_in_changes_between_members_as_percent_of_their_mean_size": 5.8}, "RPBE against rev-vdW-DF2": {"on_each_member's_sign": {"agree": 2, "disagree": 0}, "on_each_pair's_order": {"agree": 1, "disagree": 0}, "mean_difference": 2.68, "mean_absolute_difference_as_percent_of_the_mean_size": 40.8, "mean_absolute_difference_in_changes_between_members_as_percent_of_their_mean_size": 1.2}}}]}